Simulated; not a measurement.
{"formula": "BiOF", "space_group": "Pnma", "property": "band gap under pressure", "method": {"name": "r²SCAN+rVV10, from cells of slightly less and more volume with the shape and atoms relaxed, at 0 K", "program": "dft", "known_error": "In our tests of r²SCAN on nine mostly stiff crystals without moments, the gap's dE/d ln V was on average 1.0 eV from the measured one and its dE/dP 7 meV per GPa, though a soft crystal's error per GPa can be many times that."}, "notes": ["Its molecules, chains or layers are only weakly bound to one another, so the modulus, and any slope per GPa, is rough.", "The slopes leave out spin–orbit coupling, which can change them.", "The remaining notes are on the crystal's structure and ground state.", "Without spin–orbit coupling, a wide gap in r²SCAN+rVV10 of an oxide of Bi is typically within about 10% of the measured edge of absorption.", "With spin–orbit coupling a gap in r²SCAN+rVV10 is usually too narrow, so it needn't be nearer the real one than the gap without."], "caution": "Some of these results are doubtful; see the notes after them.", "values": {"gap_slope_with_pressure_meV_per_GPa": -19.0, "gap_slope_with_log_volume_eV": 1.49, "least_direct_gap_slope_with_log_volume_eV": 0.62, "hydrostatic_bulk_modulus_GPa": 78.3}, "structure": {"cell": {"a": 6.227, "b": 3.742, "c": 7.329}, "sites": [["Bi", "4c", 0.2194, 0.25, 0.0888], ["O", "4c", 0.3626, 0.25, 0.4353], ["F", "4c", 0.4519, 0.25, 0.8328]], "relaxed_in": "r²SCAN+rVV10", "starting_structure": "a calculated one from the Materials Project"}, "ground_state": {"method": "r²SCAN+rVV10", "program": "dft", "energy_above_hull_meV_per_atom": 14, "band_gap_eV": 3.85, "band_gap_with_spin_orbit_eV": 3.39, "magnetic_order": "none"}, "notes_on_the_results": {"notes": ["With 2% less and more volume (steps of 0.02 in ln V), and the shape and atoms relaxed, the pressure changes by +1.69 and −1.44 GPa, which is a bulk modulus of 78.3 GPa. Each 1% of volume changes a by 0.45%, b by 0.18% and c by 0.37%.", "The r²SCAN+rVV10 gap changes by −30 meV when squeezed and by +29 meV when stretched, so dE/d ln V is 1.49 eV and dE/dP is −19.0 meV per GPa.", "The least direct gap changes by −14 meV when squeezed and by +11 meV when stretched, so its dE/d ln V is 0.62 eV and its dE/dP is −7.9 meV per GPa.", "A slope of under 1 eV in the volume is within the method's error, so even its sign is unsure.", "The remaining notes are on the crystal's structure and ground state.", "The crystal lies 14 meV per atom above another structure of this formula, a measured one (COD 1008842) in space group P4/nmm."]}, "run_times": {"this_property": ["r²SCAN+rVV10 relaxation in a fixed cell, 8 runs (12 atoms, 224 k-points): from 7 s (1 step) to 17 s (5 steps) on 16 vCPUs (AMD EPYC), summing to 94 s.", "r²SCAN+rVV10 single point with band energies, 3 runs (12 atoms, 48 k-points, bands at 62 k-points): 12 to 17 s each on 4 vCPUs (AMD EPYC), summing to 43 s.", "Together these used 28 vCPU-minutes."]}}